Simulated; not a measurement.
{"film": "amorphous Al₂SiO₅", "guest": "In", "charge": "+1", "method": "Plane-wave PAW DFT in our DFT code, at Γ, in fixed periodic cells with one added atom of the guest. Many starts were proposed by a learned potential, and r²SCAN found every structure here, with a cutoff of 330 eV, coarse grids and a held total spin. Energies are single points at those structures, with a free spin and the program's search for lower electronic states, in r²SCAN, r²SCAN+rVV10 and PBEsol at 570 eV, and in HSE06 and DD-PBE0 at 510 eV. (The cutoffs are smooth, and the program's warnings quote their upper ends, 10% higher.) Another method may prefer another site, spin or path than r²SCAN's. DD-PBE0 is PBE0 with 1/ε∞ of exact exchange, here 0.39. A full shell with a wide gap was tested for a magnetic state only in r²SCAN. There is no spin–orbit coupling, and no thermal or zero-point term. A cell's highest filled and lowest empty Kohn–Sham levels are given where they lie at the guest, shifted for its images, which can put them outside the gap.", "cells": "The film is modelled by 6 periodic cells, with no surface, which were chosen from 8 for a low energy, a wide gap and few dangling bonds. First the learned potential PET-MAD-S 1.6 quenched them from the melt at a median rate of about 70 K/ps, with springs to keep hot anions from pairing. r²SCAN, in an earlier build of our DFT code, then aged each by keeping whichever of over 100 local disturbances lowered it, and r²SCAN+rVV10 relaxed it to zero stress. This record uses 2 of them.", "check_against_measurements": "This film and charge haven't been checked. In the method's main check, which it missed, singly charged ions' barriers in SiO₂ and As₂Se₃ were about a quarter too low. Six looser comparisons were from 56% too low to 31% too high, and four disputed or doubtful measurements were missed by factors of 2 to 9.", "known_errors": "Cells' barriers scatter by a median 21% of their mean. A missed chain leaves a barrier too high, and a missed site too low. Searched twice as hard from another seed, 11 barriers under 2.8 eV moved by a mean of 7% (37% at worst). Higher ones are usually too high: 11 moved by a mean of 12% (39% at worst), mostly downwards. The RPA, at r²SCAN's structures, differed from 113 full shells' barriers by a mean of 4%, and VASP's r²SCAN from 14 barriers by 1%. In cells four times as large, 9 barriers at charge +1 moved by a mean of 1.4%, and 3 other saddles weren't found again. Real films have rarer and deeper traps, and other defects, than a few small cells do.", "film_alone": {"atoms_in_a_cell": {"Al": 28, "O": 70, "Si": 14}, "density_g_per_cm3": 2.85, "r²SCAN_permittivity_at_Γ_as_a_median_of_three_cells": {"static": 6.53, "optical": 2.55}, "gap_at_Γ_eV": {"r²SCAN": 4.64, "r²SCAN+rVV10": 4.55, "PBEsol": 3.92, "HSE06": 5.75, "DD-PBE0": 7.94}}, "definitions": "A cell's barrier is the highest top on the lowest chain of hops found that takes the guest from its lowest site to a site at least 10 Å away, and counts from the lowest site. The search, in r²SCAN, pulled the guest from the low sites in many directions, ran elastic bands between some of them, converged the saddles that mattered, and relaxed to both sides of each. The other methods were run only at the first site and r²SCAN's one or two highest tops, so they can miss their own highest. It's that atom's own barrier, with no field and no other defect. The charge is the whole cell's, and the barrier has no correction for its images. The film's strain energy is that of its atoms as they stand, with the guest taken away, over the untouched film. Its lasting change compares the last site with the first, each emptied and relaxed. Two of the film's atoms count as bonded up to 0.33 Å over their covalent radii's sum, unless both are Si, Ge, B or P and they share two or more N, O or C neighbours. A bond is listed as broken or made only if their distance also changes by over 0.5 Å, and a metal's contacts with metals, Si or Ge aren't listed.", "this_charge's_mean_energy_over_the_stablest_at_mid-gap_eV": {"r²SCAN": 0.0, "HSE06": 0.0}, "mean_barrier_eV": {"r²SCAN": 3.27, "r²SCAN+rVV10": 3.26, "PBEsol": 2.79, "HSE06": 3.22, "DD-PBE0": 3.35}, "methods_spread_percent_of_r²SCAN's": 17, "methods_agree_on_the_cells'_order": true, "rates": {"about": "log₁₀ of the rate a second of such a move, from each method's mean barrier, with an assumed prefactor of 10¹³ a second, no field, and the film and the charge unchanged. An error of 0.2 eV is 1.5 powers of ten at 400 °C.", "100 °C": {"r²SCAN": -31.2, "r²SCAN+rVV10": -31.0, "PBEsol": -24.7, "HSE06": -30.5, "DD-PBE0": -32.2, "r²SCAN's_slowest_and_fastest_cells": [-36.4, -26.0]}, "400 °C": {"r²SCAN": -11.5, "r²SCAN+rVV10": -11.4, "PBEsol": -7.9, "HSE06": -11.1, "DD-PBE0": -12.1, "r²SCAN's_slowest_and_fastest_cells": [-14.4, -8.6]}}, "by_cell": {"cell 1": {"search": "5 paths that a learned potential proposed, 278 pulls (21 of them drawing together atoms of the film that had lost a bond) and 4 bands met 99 sites and 32 converged saddles, in 11,609 force calls, of which the last 7,207 gained little or nothing.", "barrier_eV": {"r²SCAN": 3.66, "r²SCAN+rVV10": 3.64, "PBEsol": 3.05, "HSE06": 3.58, "DD-PBE0": 3.79}, "r²SCAN": {"lowest_site": {"film's_bonds_changed": {"broken": {"Al–O": 8, "Si–O": 2}, "made": {"Al–O": 9, "Si–O": 2}}, "neighbours_Å": "O 2.32, O 2.52, O 2.65", "guest's_Bader_charge_e": 0.86, "cell's_moment_μB": 0, "highest_filled_level": {"over_the_film's_valence_edge_eV": 0.72, "share_on_the_guest": 0.49}, "film's_strain_energy_eV": 0.45, "atoms_within_3.6_Å_of_the_guest_xyz": "O 0.03 1.93 1.30; O 2.12 -0.43 1.28; O 0.42 2.29 -1.26; O -2.75 -0.18 -0.09; O 1.34 -2.46 -0.33; O -1.56 0.68 -2.39; Al 1.09 2.86 0.27; Si -0.34 1.81 -2.61; O -1.05 -2.82 1.10; O -2.17 -0.92 2.47; Al -0.10 -3.42 -0.15; Al -0.67 -0.76 -3.27; O 2.72 2.19 0.37; O 0.61 0.69 -3.40; Si -0.06 1.95 2.94; O -1.86 -1.83 -2.38; Al -3.02 -0.56 -1.80; Si -1.18 -2.19 2.55; Al 1.97 -2.24 -1.94; Si -3.26 -0.35 1.43; Al 2.60 -2.25 1.05"}, "highest_top": {"distance_from_the_lowest_site_Å": 6.0, "film's_bonds_changed_since_then": {"broken": {"Al–O": 8, "Si–O": 1}, "made": {"Al–O": 6, "Si–O": 2}}, "neighbours_Å": "O 2.23, O 2.35, Al 2.54, O 2.56, Si 2.60", "guest's_Bader_charge_e": 0.77, "cell's_moment_μB": 0, "highest_filled_level": {"over_the_film's_valence_edge_eV": 1.33, "share_on_the_guest": 0.39}, "film's_strain_energy_eV": 2.25, "atoms_within_3.6_Å_of_the_guest_xyz": "O 0.91 -1.28 1.58; O -1.58 -1.29 -1.16; Al 1.36 0.36 2.12; O -0.96 1.19 -2.05; Si -1.00 -0.38 -2.37; O 2.18 1.50 0.93; O 0.52 -0.93 -2.64; O -0.27 0.27 2.87; O -1.75 -1.79 1.62; Al -1.11 2.61 -1.01; Al -2.74 -1.39 0.15; Si -0.47 -1.45 2.69; O 2.74 -0.92 -1.10; O -1.77 2.63 0.57; O 0.61 3.23 -0.64; Al 3.31 0.71 -0.40"}, "hops": [{"top_eV": 1.98, "neighbours_at_the_top_Å": "O 2.24, O 2.38, O 2.42, O 2.64", "next_site_eV": 1.34, "neighbours_there_Å": "O 2.33, O 2.48, O 2.56, Al 3.11", "guest_moves_Å": 3.5, "film's_largest_move_Å": 1.6, "lesser_sites_passed": 1}, {"top_eV": 1.7, "neighbours_at_the_top_Å": "O 2.34, O 2.50, O 2.62, Al 3.11", "next_site_eV": 0.58, "neighbours_there_Å": "O 2.37, O 2.52, O 2.58", "guest_moves_Å": 0.1, "film's_largest_move_Å": 1.8, "lesser_sites_passed": 1}, {"top_eV": 1.82, "neighbours_at_the_top_Å": "O 2.25", "next_site_eV": 1.08, "neighbours_there_Å": "O 2.25", "guest_moves_Å": 0.6, "film's_largest_move_Å": 1.7, "lesser_sites_passed": 2}, {"top_eV": 2.81, "neighbours_at_the_top_Å": "O 2.27, O 2.28, O 2.37, Al 2.66, Al 2.80", "next_site_eV": 2.02, "neighbours_there_Å": "O 2.15, O 2.31, O 2.56, Al 2.71", "guest_moves_Å": 4.3, "film's_largest_move_Å": 0.8, "lesser_sites_passed": 1}, {"top_eV": 3.66, "neighbours_at_the_top_Å": "O 2.23, O 2.35, Al 2.54, O 2.56, Si 2.60", "next_site_eV": 0.24, "neighbours_there_Å": "O 2.41, O 2.62, O 2.67", "guest_moves_Å": 6.0, "film's_largest_move_Å": 0.9}, {"top_eV": 3.17, "neighbours_at_the_top_Å": "O 2.40, O 2.40, O 2.44, O 2.57", "next_site_eV": 0.63, "neighbours_there_Å": "O 2.35, O 2.49", "guest_moves_Å": 5.2, "film's_largest_move_Å": 0.5}], "film's_bonds_changed_at_the_end": {"broken": {"Al–O": 9, "Si–O": 2}, "made": {"Al–O": 8, "Si–O": 2}}, "lasting_change_in_the_film_eV": 0.11}}, "cell 2": {"search": "21 paths that a learned potential proposed, 405 pulls (9 of them drawing together atoms of the film that had lost a bond) and 11 bands met 74 sites and 48 converged saddles, in 12,352 force calls, of which the last 7,355 gained little or nothing.", "barrier_eV": {"r²SCAN": 2.88, "r²SCAN+rVV10": 2.88, "PBEsol": 2.54, "HSE06": 2.86, "DD-PBE0": 2.92}, "r²SCAN": {"lowest_site": {"film's_bonds_changed": {"broken": {"Al–O": 2, "Si–O": 1}, "made": {"Al–O": 1, "Si–O": 1}}, "neighbours_Å": "O 2.42, O 2.47", "guest's_Bader_charge_e": 0.87, "cell's_moment_μB": 0, "highest_filled_level": {"over_the_film's_valence_edge_eV": 0.8, "share_on_the_guest": 0.52}, "film's_strain_energy_eV": 0.51, "atoms_within_3.6_Å_of_the_guest_xyz": "O -2.11 -0.85 -0.82; O 0.05 -1.57 -1.90; O 2.08 0.21 1.98; O 0.31 -1.49 2.44; O 2.69 1.00 -0.48; O 0.65 1.99 -2.25; O 1.24 -2.86 0.11; Si 2.56 1.45 1.07; O 1.44 2.63 1.12; Al -1.64 -1.31 -2.45; O -1.22 2.75 1.22; Si -3.29 -0.03 -0.14; Si 1.13 -2.71 -1.49; O -3.08 -0.07 1.49; O -1.30 0.40 -3.18; Al 0.23 -3.09 1.54; O -3.07 1.59 -0.23; Si 1.90 -1.10 2.84"}, "highest_top": {"distance_from_the_lowest_site_Å": 7.7, "film's_bonds_changed_since_then": "none", "neighbours_Å": "O 2.31, O 2.36, O 2.48, O 2.54", "guest's_Bader_charge_e": 0.88, "cell's_moment_μB": 0, "highest_filled_level": {"over_the_film's_valence_edge_eV": 1.07, "share_on_the_guest": 0.47}, "film's_strain_energy_eV": 1.76, "atoms_within_3.6_Å_of_the_guest_xyz": "O -1.41 -1.28 1.30; O -1.66 0.31 -1.65; O 1.21 1.16 1.82; O 1.20 -1.55 1.60; Si -0.50 0.96 -2.54; O 0.74 -0.14 -2.70; O 0.27 2.15 -1.81; Si 1.89 -0.22 2.28; Si -0.27 -2.33 1.87; O 3.09 0.28 -0.39; Al 2.47 -0.10 -1.97; Al -2.98 -0.56 1.66; O -3.49 0.63 0.43"}, "hops": [{"top_eV": 1.5, "neighbours_at_the_top_Å": "O 2.30, O 2.61, O 2.67, Si 2.71", "next_site_eV": 0.66, "neighbours_there_Å": "O 2.31, O 2.47, O 2.60, Al 2.85", "guest_moves_Å": 3.7, "film's_largest_move_Å": 0.4}, {"top_eV": 1.64, "neighbours_at_the_top_Å": "O 2.29, O 2.49, Al 2.67", "next_site_eV": 0.32, "neighbours_there_Å": "O 2.59, O 2.65, Al 3.19", "guest_moves_Å": 5.0, "film's_largest_move_Å": 0.7, "lesser_sites_passed": 2}, {"top_eV": 2.88, "neighbours_at_the_top_Å": "O 2.31, O 2.36, O 2.48, O 2.54", "next_site_eV": 0.53, "neighbours_there_Å": "O 2.44, O 2.53", "guest_moves_Å": 4.9, "film's_largest_move_Å": 0.2}, {"top_eV": 1.46, "neighbours_at_the_top_Å": "O 2.44, O 2.57, O 2.60", "next_site_eV": 1.21, "neighbours_there_Å": "O 2.23, O 2.52", "guest_moves_Å": 2.1, "film's_largest_move_Å": 1.4}], "film's_bonds_changed_at_the_end": {"broken": {"Al–O": 1}, "made": {"Al–O": 2}}, "lasting_change_in_the_film_eV": 1.26}}}, "doubts": ["Some of these results are doubtful; see the notes after them."], "notes_on_the_results": {"doubts": ["In cell 2 the guest leaves the film damaged, so a lower way probably exists, which may be a collective one."]}, "run_times": ["further relaxations at one charge, in r²SCAN at the searches' cutoff, in our DFT code, 2 runs (113 atoms): 44 to 62 s each on one H100.", "a stretch of the search for hops, in r²SCAN at the searches' cutoff, in our DFT code, 4 runs (113 atoms): 293 to 835 s each on one H100.", "searches for saddles and their ends with a learned potential, and not DFT, 4 runs (113 atoms): 250 to 680 s each on one shared H100.", "saddles from proposed paths, in r²SCAN at the searches' cutoff, in our DFT code, 2 runs (113 atoms): 73 to 198 s each on one H100.", "single points in r²SCAN, with the search for lower states, in our DFT code, 8 runs (112 to 113 atoms): 41 to 341 s each on 8 vCPUs (AMD EPYC 9755).", "single points in r²SCAN, then r²SCAN+rVV10, then PBEsol, with the search for lower states, in our DFT code, 4 runs (113 atoms): 67 to 93 s each on 8 vCPUs (AMD EPYC 9755).", "single points in HSE06, then DD-PBE0, with the search for lower states, in our DFT code, 4 runs (113 atoms): 15 to 19 s each on one H100.", "relaxations of the film with the guest taken out, in r²SCAN at the searches' cutoff, in our DFT code, 2 runs (112 atoms): 201 to 442 s each on 4 vCPUs (AMD EPYC 9755).", "bands that could complete a lower chain, in r²SCAN at the searches' cutoff, in our DFT code (113 atoms): 20 s on one H100."]}